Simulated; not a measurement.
{"formula": "Na3Sc2PuS6", "space_group": "C2/m", "property": "effective masses", "method": {"name": "r²SCAN without spin–orbit coupling or phonons, as the bare bands' conductivity masses, averaged over each edge's carriers at 300 K", "program": "The DFT code and BoltzTraP2 26.3.1"}, "notes": ["A carrier's mass is the harmonic mean over directions.", "The distance to the next band is the least at one k-point, among the states within 0.1 eV of the edge.", "The masses are averaged over magnetic domains.", "The moments are held in their order, which a real crystal may have lost at 300 K. Another order, even of nearly the same energy, can halve or double a heavy mass.", "Values are capped at 50 mₑ. A heavier mass is only rough, and the interpolation's noise can make it far too light.", "In reality an actinide's 5f bands are much changed by spin–orbit coupling and by correlation, which are left out, so the figures for any edge that is made of them are only a rough guide.", "The remaining notes are on the crystal's structure and ground state.", "A partly filled 5f shell has several states in r²SCAN, and a calculation can end in one that is up to 0.1 eV per atom above the lowest, with another gap and another ranking of the magnetic orders.", "r²SCAN puts the filled 5f levels of plutonium too high and the empty ones too low, so the real gap may be much wider than r²SCAN's.", "With spin–orbit coupling a gap in r²SCAN is usually too narrow, so it needn't be nearer the real one than the gap without.", "r²SCAN can choose the wrong magnetic order, or give one to a crystal that really has none."], "caution": "Some of these results are doubtful; see the notes after them.", "structure": {"cell": {"a": 6.723, "b": 11.604, "c": 6.948, "beta": 108.87}, "sites": [["Na", "2a", 0, 0, 0], ["Na", "4g", 0, 0.335, 0], ["Sc", "4h", 0, 0.1669, 0.5], ["Pu", "2d", 0, 0.5, 0.5], ["S", "4i", 0.2231, 0, 0.7222], ["S", "8j", 0.2495, 0.3248, 0.7207]], "relaxed_in": "r²SCAN", "starting_structure": "a calculated one from the Alexandria database"}, "values": {"electron_mass_mₑ": 28, "electron_masses_by_direction_mₑ": {"at 7° from a": 20, "along b": 21, "at 7° from the normal to the ab plane": "over 50"}, "electron_density_of_states_mass_mₑ": 14, "effective_density_of_conduction_states_at_300_K_per_cm3": 1.4e+21, "distance_to_the_next_conduction_band_of_its_spin_eV": 0.08, "hole_mass_mₑ": "over 50", "hole_masses_by_direction_mₑ": {"along b": "over 50", "at 17° from a": "over 50", "at 17° from the normal to the ab plane": "over 50"}, "hole_density_of_states_mass_mₑ": 23, "effective_density_of_valence_states_at_300_K_per_cm3": 2.7e+21, "distance_to_the_next_valence_band_of_its_spin_eV": 0.12}, "ground_state": {"method": "r²SCAN", "program": "dft", "energy_above_hull_meV_per_atom": 13, "magnetic_order": "antiferromagnetic", "kind_of_order_is_decided_in_this_method": false}, "notes_on_the_results": {"notes": ["Electrons: 19.9 mₑ at 7° from a, 21.4 along b and 110 at 7° from the normal to the ab plane, with a harmonic mean of 28.2. Their density-of-states mass, with all bands and valleys, is 14.5 mₑ. At the edge's own wavevector, the next band of its spin lies 0.16 eV higher. Among the states within 0.1 eV of the edge, that vertical distance falls to about 0.08 eV.", "Holes: 150 mₑ along b, 220 at 17° from a and 550 at 17° from the normal to the ab plane, with a harmonic mean of 230. Their density-of-states mass, with all bands and valleys, is 22.9 mₑ. At the edge's own wavevector, the next band of its spin lies 0.15 eV lower. Among the states within 0.1 eV of the edge, that vertical distance falls to about 0.12 eV.", "HSE06 puts a band edge in another valley, so the masses may differ from these.", "The gap of these bands, 0.95 eV, is well under HSE06's, 2.37, so their edges may be other states than the real ones, or have other shapes.", "The magnetic cell is twice as large as the crystal's primitive cell. That folds the bands, so the next band can be the same one, brought from another wavevector.", "The remaining notes are on the crystal's structure and ground state.", "The ground state's moments on plutonium are the spins alone, without the orbital moments that spin–orbit coupling brings. The real moments on plutonium, and their order, may be quite different, or they may vanish.", "The magnetic order is undecided, since the lowest states are too close to rank with confidence."], "on_the_method": {"known_error": "We have no test on magnets or on bands as narrow as its electrons' and holes', whose masses depend strongly on the functional, and whose real carriers often hop as small polarons."}}, "run_times": {"this_property": ["r²SCAN single point with band energies, 6 runs (24 atoms, 90 k-points, spin-polarised): from 11 min (bands at 1 k-point) to 15 min (bands at 320 k-points) on 16 vCPUs (Intel Xeon), summing to 75 min.", "BoltzTraP2, band interpolation and Boltzmann transport (24 atoms, 14 bands, 507 irreducible k-points): 7 s on 4 vCPUs (AMD EPYC).", "Together these used 20 vCPU-hours."]}}